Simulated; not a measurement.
{"reaction": "SnH3(hmds) → SnH3 + hmds", "what": "Loss of hmds from (bis(trimethylsilyl)amido)trihydridotin as a radical, in the gas", "ligands": {"hmds": "bis(trimethylsilyl)amido"}, "about": "Each species is calculated as one uncharged molecule in vacuum, in its lowest form found, whatever its form in a real solid, liquid or vapour. Molecules are chosen to fill series, and some have never been made.", "series": ["Loss of hmds from MH3(hmds) as a radical, in the gas", "Loss of X from SnH3X as a radical, in the gas", "Loss of hmds from Sn(hmds)Z3 as a radical, in the gas"], "method": {"program": "The DFT code, in Gaussian basis sets, with all electrons and scalar relativity (X2C).", "structures": "Shapes, conformers and spins were searched with the learned potential OrbMol-v2. The lowest few of each spin were then relaxed in PBE0-D3(BJ), which also gave the harmonic vibrations. That used x2c-TZVPPall on C and H, and the energies' basis on other atoms.", "energies": "Single points on those structures, each with a search for lower electronic states, in x2c-TZVPPall (quadruple zeta from K on) with added diffuse functions, and with no counterpoise correction. Open shells are unrestricted, and so is a singlet where that lowers it. Each species has the spin that is lowest in ωB97M-V, which is the main method. ωB97M(2) is a double hybrid.", "CCSD(T)": "On restricted Hartree–Fock orbitals, in x2c-TZVPPall, plus MP2's change on going to x2c-QZVPPall with added diffuse functions. Hf to Hg instead have cc-pwCVTZ-PP and cc-pwCVQZ-PP, with core potentials. The valence is correlated, with any shells just under it, and the rest is frozen. It isn't extrapolated to a complete basis.", "thermal_terms": "An ideal gas at 1 bar, of rigid rotors with PBE0-D3(BJ)'s unscaled harmonic vibrations. The entropy of modes under about 100 cm⁻¹ is damped by Grimme's formula. Only one conformer counts, so entropies and free energies of floppy molecules are rough. All the methods share these terms, and the spin–orbit shift.", "charges_and_bond_orders": "Intrinsic charges and spin populations come from the DFT code's own form of intrinsic atomic orbitals, and bond orders are Wiberg–Mayer indices in similar orbitals.", "spin_orbit_coupling": "Its shift is that of self-consistent two-component PBE0, in a triple-zeta basis with spin–orbit core potentials on heavy atoms. A light degenerate radical has its first-order lowering instead, and a free F, Cl or Br atom has its hydride's shift plus that lowering (an atom's from the DFT code's built-in PBE atom)."}, "check_against_measurements": "This reaction counts as unchecked, as the check had too few cases like it. On 36 measured main-group bond enthalpies (nearly all to H, halogens or alkyls, and none of them to Ga or In), ωB97M-V is off by a mean of 10 kJ/mol (3.1%), and passes the marks that were set beforehand.", "check_of_the_search": "Of 139 random reactions that were searched again, with 2.5 times the effort and other random starts, 0 of 263 species and 2 of 32 saddles came out over 4 kJ/mol lower. The largest fall in a barrier was 41 kJ/mol (13%). The reaction enthalpies moved by a mean of 0.1 kJ/mol (0.04%). That leaves out 1 whose repeat hadn't ended.", "products_less_reactants": {"enthalpy_at_298_K_kJ_per_mol": {"ωB97M-V": 335.3, "PBE0-D3(BJ)": 322.2, "r²SCAN-D4": 305.1, "ωB97M(2)": 344.2, "CCSD(T)": 343.8}, "agreement": "The 5 values agree on its sign. They span 39 kJ/mol, or 12% of ωB97M-V's.", "its_parts_kJ_per_mol": {"ωB97M-V electronic energy": 347.4, "spin–orbit shift": -0.4, "PBE0-D3(BJ) zero-point energy": -15.8, "heating to 298 K": 4.1}, "PBE0-D3(BJ)_entropy_at_298_K_J_per_mol_K": 189, "ωB97M-V_Gibbs_energy_at_1_bar_kJ_per_mol": {"298 K": 279, "500 K": 240, "700 K": 203}, "D3(BJ)_dispersion's_part_of_PBE0's_value_kJ_per_mol": 23.0}, "the_broken_bond_in_PBE0-D3(BJ)": {"ligand": "hmds", "distances_Å": {"Sn–N": 2.044}, "bond_order": 0.8, "relaxed_force_constant_N_per_m": 269, "ligand's_intrinsic_charge_e": -0.39, "ligand's_Bader_charge_e": -0.56, "electronic_energy_to_part_the_unrelaxed_fragments_kJ_per_mol": 344, "their_relaxation_afterwards_kJ_per_mol": {"the rest": 0, "the ligand": -11}}, "ceilings_on_the_rate": {"method": "A rough ceiling, as no path was searched: the equilibrium constant, times the rate at which the two products would rejoin if every collision of hard spheres 5 Å across did so, and at most kT/h. A barrier to rejoining, a change of spin or the need to line up makes the real rate lower, perhaps by powers of ten. It's the forward rate alone, in the high-pressure limit, so a small molecule at a reactor's pressure can be far slower, and a surface far faster. The rates aren't checked against measurements, and an error of 10 kJ/mol changes one 8-fold at 300 °C. The methods share their entropies, whose error can be tenfold too, and isn't in the spread.", "200 °C": {"log10_of_the_rate_per_s": {"ωB97M-V": -17.4, "PBE0-D3(BJ)": -16.0, "r²SCAN-D4": -14.1, "ωB97M(2)": -18.4, "CCSD(T)": -18.4}, "spread_across_methods_in_powers_of_ten": 4.3, "in_ωB97M-V": {"set_by": "the products' parting", "ΔH_kJ_per_mol": 334, "log10_of_the_prefactor_of_exp(−ΔH/RT)_per_s": 19.5}}, "300 °C": {"log10_of_the_rate_per_s": {"ωB97M-V": -11.0, "PBE0-D3(BJ)": -9.8, "r²SCAN-D4": -8.3, "ωB97M(2)": -11.8, "CCSD(T)": -11.8}, "spread_across_methods_in_powers_of_ten": 3.6, "in_ωB97M-V": {"set_by": "the products' parting", "ΔH_kJ_per_mol": 333, "log10_of_the_prefactor_of_exp(−ΔH/RT)_per_s": 19.3}}, "400 °C": {"log10_of_the_rate_per_s": {"ωB97M-V": -6.5, "PBE0-D3(BJ)": -5.5, "r²SCAN-D4": -4.2, "ωB97M(2)": -7.2, "CCSD(T)": -7.2}, "spread_across_methods_in_powers_of_ten": 3.0, "in_ωB97M-V": {"set_by": "the products' parting", "ΔH_kJ_per_mol": 332, "log10_of_the_prefactor_of_exp(−ΔH/RT)_per_s": 19.2}}}, "species": [{"species": "SnH3(hmds)", "name": "(bis(trimethylsilyl)amido)trihydridotin", "formula": "C6H21NSi2Sn", "spin": "singlet", "starts_relaxed": {"by the learned potential": 32, "by DFT, until clearly higher": 2}, "in_PBE0-D3(BJ)": {"bonds_to_the_centre": [{"ligand": "H", "count": 3, "distances_Å": {"Sn–H": 1.708}, "bond_order": 0.94, "relaxed_force_constant_N_per_m": 220, "ligand's_intrinsic_charge_e": -0.14}, {"ligand": "hmds", "count": 1, "distances_Å": {"Sn–N": 2.044}, "bond_order": 0.8, "relaxed_force_constant_N_per_m": 269, "ligand's_intrinsic_charge_e": -0.39}], "angles_degrees": {"H–Sn–H": [110, 111], "H–Sn–N": [107, 109]}, "centre's_charge_e": {"intrinsic": 0.83, "Bader": 1.61}, "dipole_moment_D": 0.14, "highest_filled_level_eV": -6.77, "orbital_gap_eV": 6.38, "zero_point_energy_kJ_per_mol": 654.3, "entropy_at_298_K_J_per_mol_K": 580, "strongest_harmonic_infrared_bands_[cm⁻¹,km/mol]": [[672, 184], [904, 283], [983, 558], [1271, 163], [1935, 277]], "atoms_Å": "Sn 0.000 0.000 0.000; H -1.170 -1.066 0.641; H 0.529 1.076 1.220; H 1.318 -0.869 -0.653; C 1.744 2.367 -1.567; Si -0.039 2.410 -2.157; C 0.015 2.365 -4.029; C -0.785 4.035 -1.592; N -0.908 1.059 -1.494; Si -2.586 0.702 -1.780; C -2.810 -1.127 -2.127; C -3.259 1.628 -3.263; C -3.613 1.174 -0.284; H 2.256 1.449 -1.863; H 1.842 2.481 -0.485; H 2.280 3.201 -2.028; H 0.722 3.114 -4.394; H 0.351 1.387 -4.382; H -0.953 2.575 -4.484; H -0.236 4.885 -2.005; H -1.829 4.134 -1.899; H -0.752 4.111 -0.502; H -3.856 -1.341 -2.363; H -2.204 -1.432 -2.984; H -2.532 -1.753 -1.277; H -2.806 1.284 -4.194; H -4.334 1.434 -3.326; H -3.126 2.709 -3.195; H -3.290 0.640 0.613; H -4.670 0.942 -0.441; H -3.529 2.244 -0.083"}}, {"species": "SnH3", "name": "tin trihydride", "formula": "H3Sn", "spin": "doublet", "⟨S²⟩_in_ωB97M-V": 0.751, "starts_relaxed": {"by the learned potential": 16, "by DFT, until clearly higher": 3}, "in_PBE0-D3(BJ)": {"bonds_to_the_centre": [{"ligand": "H", "count": 3, "distances_Å": {"Sn–H": 1.716}, "bond_order": 0.96, "relaxed_force_constant_N_per_m": 209, "ligand's_intrinsic_charge_e": -0.13}], "angles_degrees": {"H–Sn–H": [110]}, "centre's_charge_e": {"intrinsic": 0.38, "Bader": 1.01}, "centre's_intrinsic_spin_population": 0.93, "dipole_moment_D": 0.27, "highest_filled_level_eV": -6.13, "orbital_gap_eV": 3.09, "zero_point_energy_kJ_per_mol": 46.1, "entropy_at_298_K_J_per_mol_K": 240, "strongest_harmonic_infrared_bands_[cm⁻¹,km/mol]": [[632, 93], [697, 132], [1870, 29], [1907, 440]], "atoms_Å": "Sn 0.000 0.000 0.000; H 1.246 -0.914 -0.747; H 0.474 1.646 0.113; H -0.314 -0.622 1.568"}}, {"species": "hmds", "name": "bis(trimethylsilyl)aminyl radical", "formula": "C6H18NSi2", "smiles": "C[Si](C)(C)[N][Si](C)(C)C", "spin": "doublet", "⟨S²⟩_in_ωB97M-V": 0.754}], "run_times": ["search over shapes, conformers and spins, with the learned potential OrbMol-v2, 3 runs (4 to 31 atoms): 18 to 265 s each on 4 vCPUs (AMD EPYC, Intel Xeon).", "PBE0-D3(BJ) relaxations and vibrations, in the DFT code (31 atoms): 317 s on 16 vCPUs (AMD EPYC).", "single points in four functionals, with PBE0's charges and bond orders, in the DFT code (31 atoms): 162 s on 16 vCPUs (AMD EPYC).", "PBE0-D3(BJ) relaxations and vibrations, in the DFT code (4 atoms): 40 s on 4 vCPUs (AMD EPYC).", "single points in four functionals, with PBE0's charges and bond orders, in the DFT code (4 atoms): 15 s on 4 vCPUs (AMD EPYC).", "PBE0-D3(BJ) relaxations and vibrations, in the DFT code (27 atoms): 251 s on 8 vCPUs (AMD EPYC).", "single points in four functionals, with PBE0's charges and bond orders, in the DFT code (27 atoms): 218 s on 8 vCPUs (AMD EPYC).", "PBE0 single points without and with spin–orbit coupling, in the DFT code, 2 runs (27 to 31 atoms): 55 to 136 s each on 8 vCPUs (AMD EPYC).", "CCSD(T) in a triple-zeta basis, and MP2 in a quadruple-zeta one, in the DFT code, 2 runs (27 to 31 atoms): 50 to 80 s each on one H200.", "PBE0 single points without and with spin–orbit coupling, in the DFT code (4 atoms): 5 s on 4 vCPUs (AMD EPYC).", "CCSD(T) in a triple-zeta basis, and MP2 in a quadruple-zeta one, in the DFT code (4 atoms): 10 s on 4 vCPUs (AMD EPYC).", "PBE0-D3(BJ) single points of the two unrelaxed fragments, in the DFT code (27 atoms): 22 s on 8 vCPUs (AMD EPYC)."]}